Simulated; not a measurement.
{"formula": "Na2EuO3", "space_group": "C2/c", "property": "relaxed structure and formation energy", "method": {"name": "r²SCAN", "program": "dft", "known_error": "On oxides and halides in our tests, it missed measured formation enthalpies by 0.07 eV per atom and volumes by 1% on average. Its competing phases and elements may have used any of our builds. Put on one zero, their energies agreed within 0.13 meV per atom in nine of ten, but about one magnetic run in fifty ended in another state."}, "notes": ["A learned potential took the relaxation's first steps, and DFT finished it. No distortion of lower symmetry was looked for, except any that an order of spins or orbitals brings, so the crystal may be unstable against one.", "The hull is built from a list of measured and predicted phases of these elements, in the same method. Most of those were relaxed by a learned potential and then loosely by DFT, which in a few left the potential's cell as it was.", "A label such as Na1 counts that element's sites, in the structure's order.", "The formation energy is relative to bcc Na, distorted bcc Eu (antiferromagnetic in r²SCAN) and O₂ molecules.", "Our list of phases has no other structure of this formula, so none was compared.", "r²SCAN puts Eu's filled 4f levels too high, which narrows the gap of a compound of divalent Eu or closes it, and its volume can be 5% too small. It also binds trivalent Eu too weakly, by about 0.6 eV for each Eu atom beyond its usual error, in our test against measurement.", "Beside the open 4f shell of trivalent Ce, Eu or Yb, the gap in r²SCAN usually opens at the 4f levels, and was 4 to 8 times too narrow in our tests on five oxides.", "r²SCAN can choose the wrong magnetic order, or give one to a crystal that really has none."], "caution": "Some of these results are doubtful; see the notes after them.", "values": {"formation_energy_eV_per_atom": -2.102, "energy_above_hull_meV_per_atom": 11, "cohesive_energy_eV_per_atom": 4.25, "band_gap_eV": 0.17, "gap_is_direct": true, "least_direct_gap_eV": 0.17, "density_g_per_cm3": 4.94, "volume_Å3_per_atom": 13.78, "magnetic_order": "ferromagnetic", "kind_of_order_is_decided_in_this_method": true, "net_moment_μB_per_formula_unit": 5.0, "dimensions_of_bonding": 3, "is_polar": false, "nearest_neighbours_Å": {"Eu–O": 2.21, "Na–O": 2.37}, "neighbours": {"Na1 and Na3": "6 O at 2.37 to 2.59 Å [NaO₆ octahedron, angles 81 to 98°]", "Na2": "6 O at 2.45 Å [NaO₆ octahedron, angles 82 to 99°]", "Eu1 and Eu2": "6 O at 2.21 to 2.30 Å [EuO₆ octahedron, angles 79 to 95°]", "O1, O2 and O3": "2 Eu at 2.21 to 2.30 Å and 4 Na at 2.37 to 2.59 Å"}, "shortest_distances_of_other_pairs_Å": {"Na–Na": 3.22, "Na–Eu": 3.35, "Eu–Eu": 3.42}, "lowest_mixture_of_other_formulas": [{"formula": "NaEuO2", "space_group": "C2/c", "share_of_atoms": 0.667, "formation_energy_eV_per_atom": -2.571, "structure_is_by_analogy": true}, {"formula": "Na2O2", "space_group": "P-62m", "share_of_atoms": 0.333, "formation_energy_eV_per_atom": -1.196, "structure_is_from": "the Materials Project"}], "energy_above_that_mixture_meV_per_atom": 11}, "structure": {"cell": {"a": 5.922, "b": 10.259, "c": 11.058, "beta": 100.17}, "sites": [["Na", "4c", 0.25, 0.25, 0], ["Na", "4e", 0, 0.5848, 0.25], ["Na", "8f", 0.2355, 0.4217, 0.5002], ["Eu", "4e", 0, 0.2536, 0.25], ["Eu", "4e", 0, 0.9195, 0.25], ["O", "8f", 0.1027, 0.0821, 0.1408], ["O", "8f", 0.1368, 0.4045, 0.1366], ["O", "8f", 0.1448, 0.2342, 0.6406]], "relaxed_in": "r²SCAN", "before_relaxation": {"source": "a guess, made by putting other elements into another crystal's structure, and relaxing or resizing it with learned potentials", "space_group": "C2/c", "cell": {"a": 5.882, "b": 10.204, "c": 11.125, "beta": 100.33}, "sites": [["Na", "4c", 0.25, 0.25, 0], ["Na", "4e", 0, 0.5842, 0.25], ["Na", "8f", 0.2363, 0.4209, 0.4998], ["Eu", "4e", 0, 0.2507, 0.25], ["Eu", "4e", 0, 0.9176, 0.25], ["O", "8f", 0.1028, 0.0838, 0.1386], ["O", "8f", 0.1397, 0.405, 0.1369], ["O", "8f", 0.1413, 0.2365, 0.6388]]}}, "notes_on_the_results": {"notes": ["Through their 6 O, Na1 and Na3 each share edges with 8 Na and 4 Eu, and corners with 2 Na (Na–O–Na 170 to 171°) and 4 Eu. Through its 6 O, Na2 shares edges with 6 Na and 6 Eu, and corners with 6 Na (Na–O–Na 170 to 171°). Through its 6 O, each Eu shares edges with 9 Na and 3 Eu, and corners with 6 Na.", "The relaxed crystal is itself among the listed phases, one built by analogy with a form of Na₂CeO₃.", "Its Eu has a moment of about 6 μB, which marks it as trivalent, or nearly so. The real trivalent ion has no moment in its ground state, since its orbital moment, which is left out here, cancels its spin. r²SCAN also puts its one empty majority-spin 4f level at or just above the Fermi level, which closes any real gap or makes it far too narrow.", "The band gap is direct, at a point near k = (0.56, 0.05, 0.22). Both edges of the gap belong to the majority spin. Here k is in the reciprocal axes of the conventional cell."]}, "run_times": {"relaxation_and_ground_state": ["The learned potential PET-OMat, first guess at the structure, which DFT may not use (24 atoms): 11 s on 4 vCPUs (Intel Xeon).", "r²SCAN single point (24 atoms, 30 k-points, spin-polarised): 58 s on 4 vCPUs (Intel Xeon).", "r²SCAN single point, 31 runs (spin-polarised): from 7 s (24 atoms, 80 k-points, light settings) to 89 s (96 atoms, 20 k-points, light settings) on 16 vCPUs, summing to 18 min.", "r²SCAN relaxation (24 atoms, 60 k-points, spin-polarised, 6 steps): 76 s on 16 vCPUs (Intel Xeon).", "r²SCAN single point with band energies, 2 runs (24 atoms, 160 k-points, spin-polarised): 49 s (bands at 35 k-points) and 85 s (bands at 154 k-points) on 16 vCPUs (Intel Xeon).", "Together these used 5.7 vCPU-hours."]}}